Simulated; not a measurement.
{"formula": "NaAuP2", "space_group": "C2/c", "property": "effective masses", "method": {"name": "r²SCAN without spin–orbit coupling or phonons, as the bare bands' conductivity masses, averaged over each edge's carriers at 300 K", "program": "The DFT code and BoltzTraP2 26.3.1"}, "notes": ["A carrier's mass is the harmonic mean over directions.", "The distance to the next band is the least at one k-point, among the states within 0.1 eV of the edge.", "Spin–orbit coupling on its heavy atoms can change the masses markedly.", "Coordinates of k are in the reciprocal axes of the conventional cell."], "caution": "Some of these results are doubtful; see the notes after them.", "structure": {"cell": {"a": 6.222, "b": 10.813, "c": 5.684, "beta": 121.94}, "sites": [["Na", "4e", 0, 0.1832, 0.25], ["Au", "4e", 0, 0.9076, 0.25], ["P", "8f", 0.0525, 0.4055, 0.9681]], "relaxed_in": "r²SCAN", "starting_structure": "a calculated one from the Open Quantum Materials Database"}, "values": {"electron_mass_mₑ": 0.37, "electron_masses_by_direction_mₑ": {"at 3° from [101]": 0.25, "at 3° from [10−1]": 0.42, "along b": 0.55}, "electron_density_of_states_mass_mₑ": 0.63, "effective_density_of_conduction_states_at_300_K_per_cm3": 1.3e+19, "conduction_bottom_at": "near k = (0.77, 0, −0.46)", "distance_to_the_next_conduction_band_eV": 0.78, "hole_mass_mₑ": 0.33, "hole_masses_by_direction_mₑ": {"at 8° from the normal to the bc plane": 0.12, "at 8° from c": 1.3, "along b": 4.7}, "hole_density_of_states_mass_mₑ": 1.5, "effective_density_of_valence_states_at_300_K_per_cm3": 4.4e+19, "valence_top_at": "zone-boundary point k = (0.5, 0.5, 0)", "distance_to_the_next_valence_band_eV": 0.93}, "ground_state": {"method": "r²SCAN", "program": "dft", "energy_above_hull_meV_per_atom": 0, "magnetic_order": "none"}, "notes_on_the_results": {"notes": ["The gap of these bands, 0.29 eV, is well under HSE06's with spin–orbit coupling, 0.62, so a light band's mass is probably too light.", "The remaining notes are on the crystal's structure and ground state.", "The crystal's relaxation began in space group Cc with 8 atoms in the primitive cell, and ended within 0.03 Å of the higher symmetry of space group C2/c.", "In r²SCAN, a gap as narrow as this crystal's is often half the real one, or less."], "on_the_method": {"known_error": "These bands' gap is far from HSE06's, which our tests don't cover, and a light band's mass can then be off by a factor of two or more."}}, "run_times": {"this_property": ["r²SCAN single point with band energies (8 atoms, 150 k-points, bands at 107 k-points): 18 s on 4 vCPUs (Intel Xeon).", "r²SCAN single point with band energies, 4 runs (8 atoms, 150 k-points): from 5 s to 15 s (both of those: bands at 320 k-points) on 16 vCPUs, summing to 38 s.", "BoltzTraP2, band interpolation and Boltzmann transport (8 atoms, 2 bands, 609 irreducible k-points): 6 s on 4 vCPUs (AMD EPYC).", "Together these used 12 vCPU-minutes."]}}